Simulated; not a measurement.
{"formula": "RaMn(PO4)2", "space_group": "C2/m", "property": "effective masses", "method": {"name": "r²SCAN+U without spin–orbit coupling or phonons, as the bare bands' conductivity masses, averaged over each edge's carriers at 300 K", "program": "The DFT code and BoltzTraP2 26.3.1", "known_error": "We have no test on magnets or on bands as narrow as its electrons', whose masses depend strongly on the functional and the U, and whose real carriers often hop as small polarons."}, "notes": ["A carrier's mass is the harmonic mean over directions.", "The distance to the next band is the least at one k-point, among the states within 0.1 eV of the edge.", "The masses are averaged over magnetic domains.", "The moments are held in their order, which a real crystal may have lost at 300 K. Another order, even of nearly the same energy, can halve or double a heavy mass.", "Values are capped at 50 mₑ. A heavier mass is only rough, and the interpolation's noise can make it far too light.", "These masses can depend strongly on the U, and with the same U two codes differed by a quarter in one of our tests. Real carriers in such a crystal may hop as small polarons, which are left out.", "The remaining notes are on the crystal's structure and ground state.", "Nearly all the compounds of Ra from which the hull is built are copies of like elements' compounds, so a missing competing phase is likelier than usual.", "In our tests on oxides, the gap in r²SCAN with a U missed measured ones by 0.5 eV on average, and was about as often too wide as too narrow.", "r²SCAN+U can choose the wrong magnetic order, or give one to a crystal that really has none."], "structure": {"cell": {"a": 8.04, "b": 5.138, "c": 7.878, "beta": 95.29}, "sites": [["Ra", "2a", 0, 0, 0], ["Mn", "2c", 0, 0, 0.5], ["P", "4i", 0.3705, 0, 0.6902], ["O", "4i", 0.2301, 0, 0.5466], ["O", "4i", 0.3201, 0, 0.8711], ["O", "8j", 0.0178, 0.2553, 0.3278]], "relaxed_in": "r²SCAN+U (U = 1.7 eV on Mn)", "starting_structure": "a guess, made by putting other elements into another crystal's structure, with its cell estimated from like compounds, by learned potentials and a fit to DFT's volumes"}, "values": {"electron_mass_mₑ": 16, "electron_masses_by_direction_mₑ": {"along b": 9.7, "at 3° from [10−1]": 12, "at 4° from [101]": "over 50"}, "electron_density_of_states_mass_mₑ": 14, "effective_density_of_conduction_states_at_300_K_per_cm3": 1.3e+21, "distance_to_the_next_conduction_band_of_its_spin_eV": 0.15, "hole_mass_mₑ": 2.8, "hole_masses_by_direction_mₑ": {"along b": 1.3, "along [10−1]": 3.7, "along [101]": 14}, "hole_density_of_states_mass_mₑ": 3.7, "effective_density_of_valence_states_at_300_K_per_cm3": 1.8e+20, "distance_to_the_next_valence_band_of_its_spin_eV": 0.02}, "ground_state": {"method": "r²SCAN+U", "program": "dft", "energy_above_hull_meV_per_atom": 0, "magnetic_order": "antiferromagnetic"}, "notes_on_the_results": {"notes": ["Electrons: 9.66 mₑ along b, 12.4 at 3° from [10−1] and 170 at 4° from [101], with a harmonic mean of 15.8. Their density-of-states mass, with all bands and valleys, is 13.8 mₑ. At the edge's own wavevector, the next band of its spin lies 0.29 eV higher. Among the states within 0.1 eV of the edge, that vertical distance falls to about 0.15 eV.", "The magnetic cell is twice as large as the crystal's primitive cell. That folds the bands, so the next band can be the same one, brought from another wavevector."]}, "run_times": {"this_property": ["r²SCAN+U single point with band energies, 5 runs (24 atoms, 128 k-points, spin-polarised): from 60 s (bands at 320 k-points) to 2.4 min (bands at 295 k-points) on 16 vCPUs, summing to 8.1 min.", "BoltzTraP2, band interpolation and Boltzmann transport (24 atoms, 16 bands, 407 irreducible k-points): 15 s on 4 vCPUs (AMD EPYC).", "Together these used 2.2 vCPU-hours."]}}